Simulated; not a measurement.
{"formula": "V4P3", "space_group": "Cmcm", "property": "orbital make-up of the electronic states", "method": {"name": "r²SCAN, with Löwdin's projections of the states", "program": "our DFT code", "known_error": "In our tests on 61 crystals, our DFT code and VASP agreed within 0.05 eV on a centre and 1 point on a share nine times in ten, but another choice of orbitals often changes a share by 10 to 60% of itself, and typically moves a centre by 0.1 eV, or by 0.3 for an early metal's d and 0.7 for a metal's p."}, "notes": ["Our DFT code projects the states on free atoms' orbitals, made orthogonal by Löwdin's method, and our own script averages over energy, so counts and shares are approximate.", "A shell's centre is the mean energy of the middle 80% of its filled states, over all its element's atoms, and its marks are the means around their 10% and 90% points. Its count includes its share of the bonds, so a formally empty shell has one too.", "Energies are from the Fermi level, and states are counted down to −17 eV. A shell may have gaps between its marks, so its centre is a mean and needn't be a level. Weight in a distant band can pull a mark far out, and the centre too.", "Densities of states are of both spins, and are converged to about 5%, except beside narrow peaks and in dips. Those at the Fermi level are averaged over about 0.1 eV, so beside a steep edge they take in its tail.", "The rest of the states lies in shells that aren't named, such as most elements' outer s, or in no orbital, as between the atoms. Most metals' empty p shells aren't projected on, so their neighbours' counts and shares take in part of that weight.", "The remaining notes are on the crystal's structure and ground state.", "r²SCAN can give a metal moments that are too large, or that the real one lacks, and can choose the wrong order."], "caution": "The crystal's structure or ground state is in some doubt; see the notes after the results.", "structure": {"cell": {"a": 3.24, "b": 13.178, "c": 17.332}, "sites": [["V", "4a", 0, 0, 0], ["V", "4c", 0, 0.0589, 0.25], ["V", "8f", 0, 0.2641, 0.1631], ["V", "8f", 0, 0.3359, 0.529], ["V", "8f", 0, 0.4647, 0.1196], ["P", "4c", 0, 0.4193, 0.25], ["P", "4c", 0, 0.6961, 0.25], ["P", "8f", 0, 0.0959, 0.1179], ["P", "8f", 0, 0.1594, 0.575]], "relaxed_in": "r²SCAN", "starting_structure": "a calculated one from the Materials Project"}, "values": {"filled_shells": {"V 3d": {"electrons_per_atom": 4.1, "centre_eV": -2.38, "lower_mark_eV": -6.0, "upper_mark_eV": -0.5}, "P 3p": {"electrons_per_atom": 3.7, "centre_eV": -4.58, "lower_mark_eV": -6.6, "upper_mark_eV": -2.5}}, "states_at_the_fermi_level_per_eV_per_atom": 0.57, "mean_states_per_eV_per_atom_in_ranges_from_the_fermi_level": {"−1.5 to 0 eV": 0.61, "−0.3 to 0 eV": 0.51, "0 to 0.3 eV": 0.72, "0 to 1.5 eV": 0.94}, "shares_at_the_fermi_level_percent": {"V 3d": 90, "P 3p": 6, "the rest": 5}, "states_at_the_fermi_level_per_eV_per_atom_of_its_element": {"V 3d": 0.89, "P 3p": 0.074}}, "ground_state": {"method": "r²SCAN", "program": "our DFT code", "energy_above_hull_meV_per_atom": 0, "magnetic_order": "antiferromagnetic"}, "notes_on_the_results": {"notes": ["Within 1.5 eV of the Fermi level the density of states, per eV and atom and averaged over about 0.1 eV, is highest (1.26) at the upper end of that range. Within 1.5 eV of the Fermi level it is lowest (0.45) at −0.35 eV.", "The remaining notes are on the crystal's structure and ground state.", "Learned potentials relaxed some other structures of this formula and put them higher, and DFT didn't calculate them, so one may still be lower."]}, "run_times": {"this_property": ["Our DFT code, r²SCAN single point with density of states (56 atoms, 99 k-points, 400-point k-mesh for the density of states, spin-polarised): 11 min on 16 vCPUs (AMD EPYC)."]}}